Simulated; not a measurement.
{"formula": "Sn2P2Se6", "space_group": "P2_1/c", "property": "an insulator's quasiparticle gap, as photoemission measures it", "method": {"name": "a repeat of G₀W₀, starting from the crystal as relaxed in r²SCAN+rVV10", "program": "VASP 6.6.1", "settings": {"start": "r²SCAN"}, "as_run": ["G₀W₀ was repeated only on a coarser k-mesh and with the smaller bases, with no estimate of the repeat's own error. The corrections for finer meshes and for the largest basis are our DFT code's in both results, and are unchecked."], "by_quantity": ["band gap, least direct gap: G₀W₀ from r²SCAN"], "the_first_calculation_in_general": "One step of many-body perturbation theory corrects a starting functional's band edges for screened exchange and correlation. Excitons, phonons and spin–orbit coupling, which usually lower absorption edges, are left out. Started from r²SCAN it averaged 0.1 eV above 24 simple solids' measured gaps, and started from HSE06 0.3, scattering by 0.2. From r²SCAN, shallow filled d levels left gaps too narrow, by 1.4 eV in CuCl and 0.5 in ZnO, probably partly because our basis is incomplete. Our DFT code calculates the quasiparticle levels. Our own scripts extrapolate them in plane waves and k-points, interpolate the corrections onto the crystal's denser bands, and for heavy atoms may estimate spin–orbit coupling from its effect in r²SCAN."}, "caution": "Some of these results are doubtful; see the notes after them.", "structure": {"cell": {"a": 6.852, "b": 7.673, "c": 11.909, "beta": 124.36}, "sites": [["Sn", "4e", 0.2482, 0.128, 0.2891], ["P", "4e", 0.1224, 0.6062, 0.0673], ["Se", "4e", 0.1048, 0.1881, 0.9412], ["Se", "4e", 0.2912, 0.6985, 0.9646], ["Se", "4e", 0.3783, 0.0065, 0.7669]], "relaxed_in": "r²SCAN+rVV10", "starting_structure": "a measured one from the Crystallography Open Database"}, "values": {"band_gap_by_G₀W₀_from_r²SCAN_in_eV": 1.99, "least_direct_gap_by_G₀W₀_from_r²SCAN_in_eV": 2.13, "excess_of_the_least_direct_gap_over_the_band_gap_by_G₀W₀_from_r²SCAN_in_eV": 0.14}, "notes_on_the_results": {"notes": ["VASP repeated G₀W₀ from r²SCAN on the ground state's structure, with its own PAW files, on 2 k-points. A band edge lies off that mesh, so the two codes are taken to differ there as they do on it. VASP also repeated the runs that extrapolate the basis, up to a cutoff of 165 eV in the screening, on a coarse mesh. The corrections for finer meshes and higher cutoffs are our DFT code's.", "Band gap by G₀W₀: 1.99 eV with VASP's runs in place of those of our DFT code, against 1.98 from our DFT code alone. The least direct gap is 2.13 eV, against 2.12.", "G₀W₀ was repeated only on a coarser k-mesh and with the smaller bases, with no estimate of the repeat's own error. The corrections for finer meshes and for the largest basis are our DFT code's in both results, and are unchecked."]}, "run_times": {"this_calculation": ["VASP, G₀W₀@r²SCAN quasiparticle energies with their ground state, 2 runs (20 atoms, 2 k-points): 36 min (1,376 bands, 100 eV screening cutoff) and 37 min (1,456 bands, 105 eV screening cutoff) on 16 vCPUs.", "VASP, G₀W₀@r²SCAN quasiparticle energies with their ground state (20 atoms, 2 k-points, 2,700 bands, 165 eV screening cutoff): 44 min on 60 vCPUs (AMD EPYC).", "Together these used 63 vCPU-hours."]}}